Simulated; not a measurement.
{"material": "A free film of monoclinic (P2₁/c) Hf0.5Zr0.5O2 with (110) faces, 8 layers of cations thick, at its crystal's own lattice, with 1 × (HF taken up) on each face of the cell", "series": ["A free film of monoclinic (P2₁/c) Hf0.5Zr0.5O2 with (110) faces, 8 layers of cations thick, at its crystal's own lattice, with both faces ended alike. What changes is the ending.", "A free film of a compound in the phase monoclinic (P2₁/c) with (110) faces, 8 layers of cations thick, at its crystal's own lattice, with 1 × (HF taken up) on each face of the cell. What changes is the compound.", "A free film of Hf0.5Zr0.5O2 with faces that come from the fluorite cube's {110}, 8 layers of cations thick, at its crystal's own lattice, with 1 × (HF taken up) on each face of the cell. What changes is the phase and its face.", "A free film of monoclinic (P2₁/c) Hf0.5Zr0.5O2 with (110) faces, 8 layers of cations thick, at its crystal's own lattice, with n × (HF taken up) on each face of the cell. What changes is the number n."], "method": "Plane-wave PAW DFT in VASP 6.6.1, with static nuclei and a 600 eV cutoff, on a neutral periodic film of Zr8Hf8O32F2H2 with 14 Å of vacuum and a dipole correction. It was cut from the crystal's r²SCAN+rVV10 structure (indexed on a cell of 5.109, 5.208 and 5.269 Å at 90.0°, 99.2° and 90.0°), with a face of 5.269 × 7.295 Å at 96.4°. Hf and Zr fill alternate planes, which cross the film. Energies are on a 2×1 k-mesh that is shifted off Γ. Levels are on a 2×2 one with Γ, which can miss a band's edge, and so are HSE06's energies, as differences from r²SCAN+rVV10's. One-shot HSE06 is HSE06's energy and levels on r²SCAN+rVV10's orbitals, without self-consistency. There is no vibrational energy, substrate or electrode. The learned potential PET-MAD, with an electrostatic term of ours, relaxed 846 arrangements of a face on 1 cut of the crystal, with the inside held, and then 48 whole films. With its steps, r²SCAN+rVV10 relaxed 2 structures, and this is the lowest that keeps the phase. The others ended +0.17 eV from it. No larger cell was searched, and no other phase unless the film fell into it. Every atom was free, with no symmetry. The other functionals' values are single points on that structure and on its crystal's. By our own marks, a film keeps its phase if at most a twentieth of its middle layers' bonds break, as few are new, and as vectors they lie within 0.42 Å of the crystal's on average. A bond that moves by over 1.2 Å counts as broken.", "known_errors": ["We have no measured energy for this sort of ending.", "The crystals' ionisation energies in HSE06, one-shot or self-consistent, against 9 from photoemission on oxides and GaN: 7% off on average (our mark is 10%), and 3 are too large in size; the changes between them are 71% off (mark 50%), and 24 of 27 go the right way. This missed our marks.", "A search with twice the effort, from another seed, found a lower form, by over 0.02 J/m², in 3 of 34 films with an ending or moved ions that keep their phase. The largest gain was 0.09 J/m², or 8% of their mean surface energy.", "The records give the forms so found, but a film with no such start may have missed as much.", "With hydrogen on the faces, the levels depend on which of several nearly tied arrangements is lowest. In 33 of our first 94 watered films with several forms, those within 0.1 eV of each other differed by over 0.5 eV in the vacuum's step, and by up to 1.9 eV, or 30% of an ionisation energy.", "In PBEsol, Quantum ESPRESSO's energies for each area differ from VASP's by 1.1% on average, in 82 of our bare films.", "On average over the 306 of our bare Hf0.5Zr0.5O2 films that had both, one-shot HSE06 differs from self-consistent HSE06 by 0.2% in the energy for each area, +0.05 eV (+0.6%) in the ionisation energy and +0.13 eV (+2.4%) in the gap."], "thickness_at_the_crystal's_density_nm": 1.45, "r²SCAN+rVV10_phase": "Of the 78 bonds that its middle has as cut, it has broken 0, and it has made 0 new. As vectors they lie 0.06 Å from the crystal's. The coordination there is 6.7. So it keeps its phase.", "energies": {"about": "The film's energy over that of its crystal and the gases, for the area of its two faces, so it's their mean. The cell takes up 2 HF, as free molecules at 0 K.", "surface_energy_J_per_m2": {"r²SCAN+rVV10": 0.728, "r²SCAN": 0.534, "PBEsol": 0.489, "LDA": 0.579, "one-shot HSE06": 0.453, "spread_as_percent_of_the_main_value": 38}, "the_compound's_usual_phase": "monoclinic (P2₁/c)", "the_film's_energy_over_that_phase's_crystal_and_the_gases_meV_per_cation": {"r²SCAN+rVV10": 217.3, "r²SCAN": 159.4, "PBEsol": 145.7, "LDA": 172.7, "one-shot HSE06": 135.0}, "its_own_crystal's_part_of_that_meV_per_cation": {"r²SCAN+rVV10": 0.4, "r²SCAN": 0.3, "PBEsol": 0.1, "LDA": 0.3, "one-shot HSE06": 0.1}, "coverage": "2.62 × (HF taken up) per nm²", "energy_of_the_change_from_the_bare_film_eV": {"for": "each (HF taken up)", "r²SCAN+rVV10": -2.566, "r²SCAN": -2.484, "PBEsol": -2.293, "LDA": -2.529, "one-shot HSE06": -2.362, "methods_agree_on_the_sign": "yes"}}, "r²SCAN+rVV10_stress": {"about": "The film's stress beyond its crystal's, as the mean of its two faces. It's positive where a face would shrink, and x is along the cell's first axis.", "surface_stress_N_per_m": {"xx": -1.35, "yy": 0.65, "xy": 0.07}}, "levels_eV": {"the_top's_vacuum_over_the_bottom's": {"r²SCAN+rVV10": -0.08, "r²SCAN": -0.08, "PBEsol": -0.07, "LDA": -0.07}, "about_the_edges": "Against the vacuum beside each face. The film's own edges are its last filled and first empty levels, wherever in the film they lie. The crystal's edges are those of the bulk, placed by the mean potential at the middle layers' cations, so they leave out surface states and confinement.", "the_film's_own_edges": {"r²SCAN+rVV10": {"top": {"ionisation_energy": 7.58, "electron_affinity": 3.21}, "bottom": {"ionisation_energy": 7.66, "electron_affinity": 3.29}, "gap": 4.37}, "one-shot HSE06": {"top": {"ionisation_energy": 8.34, "electron_affinity": 2.75}, "bottom": {"ionisation_energy": 8.42, "electron_affinity": 2.84}, "gap": 5.58}}, "the_crystal's_edges": {"r²SCAN+rVV10": {"top": {"ionisation_energy": 7.66, "electron_affinity": 3.33}, "bottom": {"ionisation_energy": 7.74, "electron_affinity": 3.42}, "gap": 4.32}, "one-shot HSE06": {"top": {"ionisation_energy": 8.39, "electron_affinity": 2.88}, "bottom": {"ionisation_energy": 8.47, "electron_affinity": 2.97}, "gap": 5.5}}, "change_in_the_crystal's_ionisation_energy_from_the_bare_film_as_the_faces'_mean": {"r²SCAN+rVV10": 1.57, "one-shot HSE06": 1.57, "methods_agree_on_the_sign": "yes"}}, "r²SCAN+rVV10_structure": {"about": "Coordinations are Hoppe's effective ones, with their weighted bond lengths. An anion's charge is Bader's, with its hydrogens'. A face's anions are those down to 1.2 Å under its outer layer of cations.", "space_group_within_0.05_A": "P1", "its_cut_leaves_two_like_faces": true, "the_crystal": {"coordination": 6.7, "bond_A": 2.134, "bader_charge_e": 2.66, "anions": ["4 O on 3 cations at 2.09 Å, -1.31 e", "4 O on 4 cations at 2.20 Å, -1.36 e"]}, "layers_of_cations_from_the_top": {"coordination": [5.8, 6.8, 6.7, 6.7, 6.7, 6.7, 6.8, 5.8], "bond_A": [2.08, 2.139, 2.127, 2.134, 2.133, 2.127, 2.137, 2.079], "bader_charge_e": [2.64, 2.67, 2.66, 2.66, 2.66, 2.66, 2.67, 2.64]}, "spacings_between_them_A": [1.399, 2.179, 1.481, 2.139, 1.481, 2.185, 1.392], "their_changes_from_the_crystal's_percent": [-7.5, 3.3, -2.1, 1.4, -2.1, 3.5, -8.0], "each_face's_anions_and_any_foreign_ones_inside": {"top": ["1 F on 1 cation at 1.93 Å, -0.73 e", "4 O on 3 cations at 2.09 Å, -1.30 e", "1 OH on 2 cations at 2.17 Å, -0.69 e"], "bottom": ["1 F on 1 cation at 1.94 Å, -0.73 e", "4 O on 3 cations at 2.10 Å, -1.30 e", "1 OH on 2 cations at 2.15 Å, -0.68 e"]}, "cell_A": [[5.269, 0.0, 0.0], [-0.817, 7.249, 0.0], [0.0, 0.0, 30.3]], "fractional_positions": {"F": "0.0952 0.2251 0.7688; 0.9123 0.5862 0.2312", "H": "0.5802 0.9682 0.7406; 0.4725 0.8338 0.2609", "O": "0.5210 0.9085 0.7136; 0.3634 0.5225 0.7135; 0.8857 0.5375 0.7120; 0.0357 0.0068 0.6948; 0.7362 0.2458 0.6716; 0.2607 0.3246 0.6478; 0.8969 0.7303 0.6425; 0.3988 0.7419 0.6424; 0.4734 0.0365 0.5967; 0.9715 0.0469 0.5957; 0.6193 0.4369 0.5930; 0.1353 0.5311 0.5707; 0.8270 0.7672 0.5489; 0.3405 0.8580 0.5281; 0.9830 0.2452 0.5246; 0.4848 0.2533 0.5224; 0.5523 0.5528 0.4775; 0.0539 0.5621 0.4750; 0.7012 0.9503 0.4731; 0.2150 0.0445 0.4515; 0.9084 0.2812 0.4292; 0.4238 0.3706 0.4080; 0.0653 0.7605 0.4040; 0.5630 0.7690 0.4035; 0.6367 0.0629 0.3579; 0.1398 0.0769 0.3576; 0.7786 0.4862 0.3526; 0.3015 0.5654 0.3286; 0.0117 0.8071 0.3046; 0.1483 0.2700 0.2879; 0.5259 0.8958 0.2878; 0.6722 0.2819 0.2871", "Hf": "0.0750 0.3010 0.7078; 0.6078 0.4989 0.6610; 0.1661 0.8041 0.5869; 0.7015 0.0195 0.5384; 0.2502 0.3193 0.4677; 0.7787 0.5322 0.4183; 0.3262 0.8324 0.3487; 0.8775 0.0600 0.3043", "Zr": "0.1595 0.7480 0.6971; 0.7102 0.9771 0.6516; 0.2571 0.2777 0.5819; 0.7865 0.4909 0.5325; 0.3343 0.7901 0.4621; 0.8699 0.0058 0.4137; 0.4273 0.3112 0.3391; 0.9590 0.5091 0.2917"}}, "run_times": ["a crystal's r²SCAN+rVV10 relaxation in VASP, with steps from PET-MAD, 2 runs (12 atoms): 255 to 263 s each on 16 vCPUs (AMD EPYC).", "a search of the faces with the learned potential PET-MAD, 5 runs (48 to 52 atoms): 259 to 567 s each on 16 vCPUs (AMD EPYC, Intel Xeon).", "a film's r²SCAN+rVV10 relaxation in VASP, with steps from PET-MAD, 3 runs (48 to 52 atoms): 281 to 769 s each on 16 vCPUs (AMD EPYC, Intel Xeon).", "relaxations with the learned potential PET-MAD, 2 runs (48 to 52 atoms): 23 to 29 s each on 8 vCPUs (AMD EPYC, Intel Xeon).", "a film's single points in VASP, in r²SCAN+rVV10, r²SCAN, PBEsol and the LDA, with Bader's charges by critic2, 2 runs (48 to 52 atoms): 765 to 848 s each on 16 vCPUs (AMD EPYC).", "a film's one-shot HSE06 single point in VASP, after one in r²SCAN+rVV10, 2 runs (48 to 52 atoms): 810 to 1,028 s each on 16 vCPUs (AMD EPYC).", "a crystal's single points in VASP, in r²SCAN+rVV10, r²SCAN, PBEsol and the LDA, with Bader's charges by critic2 (12 atoms): 167 s on 8 vCPUs (AMD EPYC).", "a crystal's one-shot HSE06 single point in VASP, after one in r²SCAN+rVV10, 3 runs (12 atoms): 180 to 282 s each on 8 vCPUs (AMD EPYC).", "a crystal's single points in VASP, in r²SCAN+rVV10, r²SCAN, PBEsol and the LDA, with Bader's charges by critic2, 2 runs (12 atoms): 261 to 322 s each on 16 vCPUs (AMD EPYC).", "a film's HSE06 single point in VASP, after one in r²SCAN+rVV10 (48 atoms): 5,384 s on 32 vCPUs (AMD EPYC).", "a crystal's HSE06 single point in VASP, after one in r²SCAN+rVV10 (12 atoms): 856 s on 32 vCPUs (AMD EPYC).", "a molecule's r²SCAN+rVV10 relaxation in VASP, and its single points in the other functionals (2 atoms): 496 s on 16 vCPUs (AMD EPYC)."]}